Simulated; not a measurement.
{"formula": "C16H14N4O", "space_group": "P2_1", "property": "effective masses", "method": {"name": "r²SCAN+rVV10 without spin–orbit coupling or phonons, as the bare bands' conductivity masses, averaged over each edge's carriers at 300 K", "program": "The DFT code and BoltzTraP2 26.3.1"}, "notes": ["A carrier's mass is the harmonic mean over directions.", "The distance to the next band is the least at one k-point, among the states within 0.1 eV of the edge.", "A density-of-states mass gives the effective density of states at 300 K, and can lie under the conductivity mass where a band isn't parabolic.", "Values are capped at 50 mₑ. A heavier mass is only rough, and the interpolation's noise can make it far too light.", "Coordinates of k are in the reciprocal axes of the conventional cell.", "The remaining notes are on the crystal's structure and ground state.", "In a crystal of molecules, the gap in r²SCAN+rVV10 was typically 35 to 45% narrower than by G₀W₀ in our tests."], "structure": {"cell": {"a": 9.132, "b": 7.475, "c": 9.751, "beta": 95.36}, "sites": [["C", "2a", 0.0458, 0, 0.4648], ["C", "2a", 0.0771, 0.1585, 0.8802], ["C", "2a", 0.1048, 0.0922, 0.3609], ["C", "2a", 0.1132, 0.2665, 0.9949], ["C", "2a", 0.1369, 0.929, 0.7085], ["C", "2a", 0.1743, 0.7461, 0.132], ["C", "2a", 0.1825, 0.0424, 0.8331], ["C", "2a", 0.2342, 0.1702, 0.4241], ["C", "2a", 0.2546, 0.2587, 0.0618], ["C", "2a", 0.3107, 0.7087, 0.2144], ["C", "2a", 0.3125, 0.5135, 0.7573], ["C", "2a", 0.3172, 0.7263, 0.6012], ["C", "2a", 0.3215, 0.034, 0.9033], ["C", "2a", 0.3588, 0.1422, 0.0174], ["C", "2a", 0.3744, 0.56, 0.6357], ["C", "2a", 0.4266, 0.6776, 0.2793], ["H", "2a", 0.0529, 0.4204, 0.5342], ["H", "2a", 0.0238, 0.8839, 0.7132], ["H", "2a", 0.0331, 0.3574, 0.0312], ["H", "2a", 0.0584, 0.1025, 0.2555], ["H", "2a", 0.1536, 0.8905, 0.1295], ["H", "2a", 0.1799, 0.6995, 0.0258], ["H", "2a", 0.2828, 0.3465, 0.1489], ["H", "2a", 0.3131, 0.2549, 0.3794], ["H", "2a", 0.3285, 0.3932, 0.8181], ["H", "2a", 0.3304, 0.8121, 0.5145], ["H", "2a", 0.4017, 0.9416, 0.8686], ["H", "2a", 0.4498, 0.4838, 0.5805], ["H", "2a", 0.4683, 0.1348, 0.0705], ["H", "2a", 0.4679, 0.1538, 0.665], ["O", "2a", 0.0571, 0.6549, 0.1926], ["N", "2a", 0.1376, 0.0269, 0.5806], ["N", "2a", 0.2233, 0.6415, 0.7961], ["N", "2a", 0.2285, 0.7701, 0.6999], ["N", "2a", 0.2546, 0.1294, 0.5572]], "relaxed_in": "r²SCAN+rVV10", "starting_structure": "a measured one from the Crystallography Open Database"}, "values": {"electron_mass_mₑ": 4.4, "electron_masses_by_direction_mₑ": {"at 4° from a": 2.5, "along b": 4.0, "at 4° from the normal to the ab plane": 27}, "electron_density_of_states_mass_mₑ": 4.2, "effective_density_of_conduction_states_at_300_K_per_cm3": 2.2e+20, "conduction_bottom_at": "zone-boundary point k = (0.5, 0, 0)", "distance_to_the_next_conduction_band_eV": 0.13, "hole_mass_mₑ": 35, "hole_masses_by_direction_mₑ": {"normal to the bc plane": 15, "along c": "over 50", "along b": "over 50"}, "hole_density_of_states_mass_mₑ": 19, "effective_density_of_valence_states_at_300_K_per_cm3": 2.1e+21, "valence_top_at": "zone-boundary point k = (0, 0, 0.5)", "distance_to_the_next_valence_band_eV": 0.0}, "ground_state": {"method": "r²SCAN+rVV10", "program": "dft", "energy_above_hull_meV_per_atom": 327, "magnetic_order": "none"}, "notes_on_the_results": {"notes": ["Holes, whose edge lies at the zone-boundary point k = (0, 0, 0.5): 15.3 mₑ normal to the bc plane, 92 along c and 110 along b, with a harmonic mean of 35.0. Their density-of-states mass, with all bands and valleys, is 18.9 mₑ. At the edge's own wavevector, the next band lies 0.04 eV lower. Among the states within 0.1 eV of the edge, that vertical distance falls to zero."], "on_the_method": {"known_error": "We have no test on crystals of molecules or on bands as narrow as its electrons' and holes', whose masses depend strongly on the functional, and whose real carriers often hop as small polarons."}}, "run_times": {"this_property": ["r²SCAN+rVV10 single point with band energies, 5 runs (70 atoms, 18 k-points): from 19 s (bands at 45 k-points) to 1.8 min (bands at 209 k-points) on 16 vCPUs, summing to 5.5 min.", "BoltzTraP2, band interpolation and Boltzmann transport (70 atoms, 7 bands, 246 irreducible k-points): 3 s on 4 vCPUs (Intel Xeon).", "Together these used 87 vCPU-minutes."]}}